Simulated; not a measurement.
{"formula": "Sc10Sn3Bi3", "space_group": "P-62m", "property": "orbital make-up of the electronic states", "method": {"name": "r²SCAN, with Löwdin's projections of the states", "program": "our DFT code", "known_error": "In our tests on 61 crystals, our DFT code and VASP agreed within 0.05 eV on a centre and 1 point on a share nine times in ten, but another choice of orbitals often changes a share by 10 to 60% of itself, and typically moves a centre by 0.1 eV, or by 0.3 for an early metal's d and 0.7 for a metal's p."}, "notes": ["Our DFT code projects the states on free atoms' orbitals, made orthogonal by Löwdin's method, and our own script averages over energy, so counts and shares are approximate.", "A shell's centre is the mean energy of the middle 80% of its filled states, over all its element's atoms, and its marks are the means around their 10% and 90% points. Its count includes its share of the bonds, so a formally empty shell has one too.", "Energies are from the Fermi level, and states are counted down to −17 eV. A shell may have gaps between its marks, so its centre is a mean and needn't be a level. Weight in a distant band can pull a mark far out, and the centre too.", "Densities of states are of both spins, and are converged to about 5%, except beside narrow peaks and in dips. Those at the Fermi level are averaged over about 0.1 eV, so beside a steep edge they take in its tail.", "The rest of the states lies in shells that aren't named, such as most elements' outer s, or in no orbital, as between the atoms. Most metals' empty p shells aren't projected on, so their neighbours' counts and shares take in part of that weight.", "The d shell of Sc is wide enough to take in part of the neighbours' states, so its weight in the filled states and at the Fermi level can be too high.", "These states are calculated without spin–orbit coupling, which would split Bi 6p and Sn 5p."], "caution": "The crystal's structure or ground state is in some doubt; see the notes after the results.", "values": {"filled_shells": {"Sc 3d": {"electrons_per_atom": 1.9, "centre_eV": -1.56, "lower_mark_eV": -4.8, "upper_mark_eV": -0.2}, "Sn 5s": {"electrons_per_atom": 1.4, "centre_eV": -7.85, "lower_mark_eV": -8.3, "upper_mark_eV": -5.4}, "Sn 5p": {"electrons_per_atom": 3.4, "centre_eV": -2.47, "lower_mark_eV": -4.5, "upper_mark_eV": -1.2}, "Bi 6s": {"electrons_per_atom": 1.6, "centre_eV": -11.85, "lower_mark_eV": -12.1, "upper_mark_eV": -9.7}, "Bi 6p": {"electrons_per_atom": 3.9, "centre_eV": -3.4, "lower_mark_eV": -4.9, "upper_mark_eV": -1.7}}, "states_at_the_fermi_level_per_eV_per_atom": 0.59, "mean_states_per_eV_per_atom_in_ranges_from_the_fermi_level": {"−1.5 to 0 eV": 0.62, "−0.3 to 0 eV": 0.6, "0 to 0.3 eV": 0.64, "0 to 1.5 eV": 0.95}, "shares_at_the_fermi_level_percent": {"Sc 3d": 90, "Sn 5p": 2, "Bi 6p": 1, "the rest": 7}, "states_at_the_fermi_level_per_eV_per_atom_of_its_element": {"Sc 3d": 0.85, "Sn 5s": 0.004, "Sn 5p": 0.051, "Bi 6s": 0.004, "Bi 6p": 0.039}}, "structure": {"cell": {"a": 8.535, "c": 6.054}, "sites": [["Sc", "3f", 0.2408, 0, 0], ["Sc", "3g", 0.7612, 0, 0.5], ["Sc", "4h", "1/3", "2/3", 0.2439], ["Sn", "3f", 0.6116, 0, 0], ["Bi", "3g", 0.3916, 0, 0.5]], "relaxed_in": "r²SCAN", "starting_structure": "a calculated one from the Alexandria database"}, "ground_state": {"method": "r²SCAN", "program": "our DFT code", "energy_above_hull_meV_per_atom": 6, "magnetic_order": "ferromagnetic"}, "notes_on_the_results": {"notes": ["Within 1.5 eV of the Fermi level the density of states, per eV and atom and averaged over about 0.1 eV, is highest (1.41) at +0.90 eV. Within 1.5 eV of the Fermi level it is lowest (0.32) at −0.90 eV.", "The remaining notes are on the crystal's structure and ground state.", "DFT often gives a metal weak moments that the real one lacks, so this one's may not be real."]}, "run_times": {"this_property": ["Our DFT code, r²SCAN single point with density of states (16 atoms, 150 k-points, 891-point k-mesh for the density of states, spin-polarised): 2.4 min on 16 vCPUs (AMD EPYC)."]}}